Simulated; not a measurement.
{"formula": "LuC2", "space_group": "I4/mmm", "property": "relaxed structure and ground state", "method": {"name": "r²SCAN", "program": "dft", "in_general": "The crystal is relaxed with density functional theory in a plane-wave PAW code, using r²SCAN, a meta-GGA functional, with spin. DFT starts from a learned potential's guess (PET-MAD or PET-OMat) where that lies near the starting structure, and from the starting structure too where the guess goes far. A few collinear magnetic orders are tried wherever a moment survives, and the relaxation keeps the starting symmetry unless such an order lowers it. All this is at 0 K, for perfectly ordered crystals, without zero-point energy, spin–orbit coupling, a Hubbard U or long-range dispersion forces."}, "values": {"volume_Å3_per_atom": 12.7, "density_g_per_cm3": 8.67, "formation_energy_eV_per_atom": -0.312, "cohesive_energy_eV_per_atom": 6.83, "band_gap_eV": 0.0, "magnetic_order": "none"}, "structure": {"cell": {"a": 3.557, "c": 6.021}, "sites": [["Lu", "2a", 0, 0, 0], ["C", "4e", 0, 0, 0.3922]], "relaxed_in": "r²SCAN", "starting_structure": "a calculated one from the Materials Project", "before_relaxation": {"space_group": "I4/mmm", "cell": {"a": 3.566, "c": 6.058}, "sites": [["Lu", "2a", 0, 0, 0], ["C", "4e", 0, 0, 0.3921]]}}, "notes_on_the_results": {"notes": ["Relaxed LuC₂: space group I4/mmm, 3 atoms in the primitive cell, 12.70 Å³ per atom, 8.67 g/cm³", "Neighbours: Lu has 10 C (2 at 2.36 and 8 at 2.60 Å) and 4 Lu at 3.56 Å. C has 1 C at 1.30 Å and 5 Lu (1 at 2.36 and 4 at 2.60 Å).", "Formation energy: −0.312 eV per atom, from hcp Lu (space group P6_3/mmc, ferromagnetic in r²SCAN, unlike the real metal; the moments lower it by about 25 meV per atom) and graphite (space group P6_3/mmc).", "Cohesive energy: 6.83 eV per atom, from free atoms. The elements' own are Lu 4.33, C 7.61. The calculated values leave out spin–orbit coupling, which lowers the cohesive energy of this crystal by 0.05 eV per atom, to 6.78. That estimate has only the changes in the elements' own cohesive energies.", "Magnetism: no moments. No lower state came from starting with parallel spins.", "Band gap (r²SCAN): none, so it is a metal. The density of states at the Fermi level, averaged over about 0.1 eV, is 0.22 per eV per atom."]}, "run_times": {"this_calculation": ["r²SCAN single point, 4 runs (3 atoms): from 4 s (245 k-points, spin-polarised) to 7 s (800 k-points, spin-polarised, light settings) on 4 vCPUs (AMD EPYC), summing to 22 s.", "r²SCAN relaxation (3 atoms, 972 k-points, 5 steps): 8 s on 4 vCPUs (AMD EPYC).", "r²SCAN relaxation (3 atoms, 5,488 k-points, 6 steps): 9 s on 16 vCPUs (AMD EPYC).", "r²SCAN single point with band energies (3 atoms, 1,152 k-points, bands at 463 k-points): 11 s on 4 vCPUs (AMD EPYC).", "Together these used 5.1 vCPU-minutes."]}}